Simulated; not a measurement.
{"formula": "Zr2Fe5AlB2", "space_group": "Pbam", "property": "relaxed structure and formation energy", "method": {"name": "r²SCAN", "program": "dft", "known_error": "On magnetic metals in our tests, it missed measured formation enthalpies by 0.08 eV per atom and volumes by 2% on average. Its competing phases and elements may have used any of our builds. Put on one zero, their energies agreed within 0.13 meV per atom in nine of ten, but about one magnetic run in fifty ended in another state."}, "notes": ["A learned potential took the relaxation's first steps, and DFT finished it. No distortion of lower symmetry was looked for, except any that an order of spins or orbitals brings, so the crystal may be unstable against one.", "The hull is built from a list of measured and predicted phases of these elements, in the same method. Most of those were relaxed by a learned potential and then loosely by DFT, which in a few left the potential's cell as it was.", "In our tests the cohesive energies of 22 transition metals missed by 0.4 eV per atom on average, and a compound carries its elements' errors in proportion.", "The states at the Fermi level are averaged over about 0.1 eV.", "A label such as Fe1 counts that element's sites, in the structure's order.", "Our list of phases has no other structure of this formula, so none was compared.", "r²SCAN puts the magnetic metals Cr, Fe and Co too low in energy beside many of their compounds, so one that has been made can seem unstable, most of all where that element is among its competing phases. In our tests, the formation energies of CoSb, Co₂P, Zr₂Co, HfCo₂, FeGe, FeSi and Cr₃Si lay about 0.1 to 0.2 eV per atom above measured ones, but those of Pt's alloys with Cr or Fe (CrPt₃, FePt, FePt₃ and Fe₃Pt) lay about as far below.", "r²SCAN can give a metal moments that are too large, or that the real one lacks, and can choose the wrong order."], "caution": "Some of these results are doubtful; see the notes after them.", "structure": {"cell": {"a": 8.588, "b": 8.994, "c": 3.127}, "sites": [["Zr", "4g", 0.1896, 0.1606, 0], ["Fe", "2b", 0, 0, 0.5], ["Fe", "4h", 0.0459, 0.7192, 0.5], ["Fe", "4h", 0.2223, 0.4155, 0.5], ["Al", "2c", 0, 0.5, 0], ["B", "4g", 0.1105, 0.8736, 0]], "relaxed_in": "r²SCAN", "before_relaxation": {"source": "a calculated one from the Alexandria database", "space_group": "P4/mbm", "cell": {"a": 8.84, "c": 3.01}, "sites": [["Zr", "4g", 0.177, 0.677, 0], ["Fe", "2c", 0, 0.5, 0.5], ["Fe", "8j", 0.0675, 0.2226, 0.5], ["Al", "2a", 0, 0, 0], ["B", "4g", 0.3797, 0.8797, 0]]}}, "values": {"formation_energy_eV_per_atom": -0.276, "energy_above_hull_meV_per_atom": 180, "cohesive_energy_eV_per_atom": 5.34, "band_gap_eV": 0.0, "states_at_fermi_level_per_eV_per_atom": 0.5, "unenhanced_sommerfeld_coefficient_mJ_per_K2_per_mol_of_atoms": 1.18, "density_g_per_cm3": 7.02, "volume_Å3_per_atom": 12.08, "magnetic_order": "antiferromagnetic", "kind_of_order_is_decided_in_this_method": false, "net_moment_μB_per_formula_unit": 0.0, "dimensions_of_bonding": 3, "is_polar": false, "nearest_neighbours_Å": {"Fe–B": 2.15, "Fe–Al": 2.55, "Zr–B": 2.57}, "neighbours": {"Zr": "3 B (1 at 2.57, 1 at 2.60 and 1 at 2.67 Å), 10 Fe at 2.68 to 2.81 Å, 1 Al at 3.03 Å and 2 Zr at 3.13 Å", "Fe1": "4 B at 2.15 Å, 4 Fe (2 at 2.50 and 2 at 2.56 Å) and 4 Zr at 2.68 Å", "Fe2": "2 B at 2.16 Å (93° apart), 2 Al at 2.55 Å, 3 Fe (1 at 2.56, 1 at 2.60 and 1 at 2.66 Å) and 4 Zr (2 at 2.78 and 2 at 2.81 Å)", "Fe3": "2 B at 2.16 Å (93° apart), 3 Fe (1 at 2.50, 1 at 2.60 and 1 at 2.66 Å), 2 Al at 2.58 Å and 4 Zr (2 at 2.79 and 2 at 2.81 Å)", "Al": "8 Fe (4 at 2.55 and 4 at 2.58 Å) and 2 Zr at 3.03 Å", "B": "6 Fe (2 at 2.15 and 4 at 2.16 Å) and 3 Zr (1 at 2.57, 1 at 2.60 and 1 at 2.67 Å)"}, "shortest_distances_of_other_pairs_Å": {"Al–Al": 3.13}, "lowest_mixture_of_other_formulas": [{"formula": "Fe5Al", "space_group": "C2/m", "share_of_atoms": 0.4, "formation_energy_eV_per_atom": -0.138, "structure_is_by_analogy": true}, {"formula": "ZrB2", "space_group": "P6/mmm", "share_of_atoms": 0.3, "formation_energy_eV_per_atom": -1.063, "structure_is_from": "the Materials Project"}, {"formula": "Zr2Fe3Al", "space_group": "P6_3/mmc", "share_of_atoms": 0.2, "formation_energy_eV_per_atom": -0.31, "structure_is_from": "the Materials Project"}, {"formula": "ZrFe2", "space_group": "Fd-3m", "share_of_atoms": 0.1, "formation_energy_eV_per_atom": -0.199, "structure_is_from": "the Materials Project"}], "energy_above_that_mixture_meV_per_atom": 180}, "notes_on_the_results": {"notes": ["The crystal's relaxation began in space group P4/mbm with 20 atoms in the primitive cell, and didn't keep that symmetry.", "The formation energy is relative to ω-Zr (lower in r²SCAN than its usual form), ferromagnetic bcc Fe, fcc Al and α-rhombohedral B.", "The magnetic order is undecided, since the lowest states are too close to rank with confidence.", "Against the structure on which the magnetic orders were first compared, the lowest one's relaxation strains the crystal by up to 3.4% and shifts atoms by up to 0.19 Å."]}, "run_times": {"relaxation_and_ground_state": ["The learned potential PET-OMat, first guess at the structure, which DFT may not use (20 atoms): 9 s on 4 vCPUs (AMD EPYC).", "r²SCAN single point, 2 runs (20 atoms): 16 s (224 k-points, light settings) and 21 s (40 k-points, spin-polarised) on 4 vCPUs (Intel Xeon).", "r²SCAN single point, 93 runs (spin-polarised): from 14 s (20 atoms, 162 k-points, light settings) to 5.0 min (20 atoms, 224 k-points, light settings) on 16 vCPUs, summing to 90 min.", "r²SCAN relaxation, 11 runs (spin-polarised): from 27 s (20 atoms, 144 k-points, 6 steps) to 3.6 min (40 atoms, 72 k-points, 14 steps) on 16 vCPUs, summing to 16 min.", "r²SCAN single point, 2 runs (20 atoms, spin-polarised, light settings): 34 s (162 k-points) and 49 s (224 k-points) on 16 vCPUs (Intel Xeon).", "r²SCAN relaxation (40 atoms, 72 k-points, spin-polarised, 8 steps): 3.0 min on 16 vCPUs (AMD EPYC).", "r²SCAN single point with band energies (20 atoms, 400 k-points, bands at 284 k-points, spin-polarised): 2.1 min on 16 vCPUs (Intel Xeon).", "Together these used 30 vCPU-hours."]}}